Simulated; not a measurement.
{"formula": "BiAs2S4", "space_group": "P1", "property": "Bader charges", "method": {"name": "r²SCAN+rVV10, with Bader's analysis of the density", "program": "our DFT code", "known_error": "In our tests on over 100 crystals, our DFT code's and VASP's mean charges of an element differed by 0.01 e in the median, and by about 0.3 e at most, in perchlorates, where our DFT code's match a calculation with all the electrons."}, "notes": ["Sites are numbered by element in the order of the structure's list, and are given only where an element's atoms differ by 0.05 e or more.", "A Bader charge is not an oxidation state: in a salt it's usually smaller, and in an alloy it also counts how the atoms share the space.", "Our own script averages the atoms' charges, and gives any maximum of the density on a bond between two like atoms of a non-metal or metalloid to those atoms.", "The values leave out spin–orbit coupling.", "The remaining notes are on the crystal's structure and ground state.", "Without spin–orbit coupling, the gap in r²SCAN+rVV10 of a compound of Pb, Bi or Po can be far wider than the real one, as it is in PbTe and Bi₂Te₃.", "With spin–orbit coupling a gap in r²SCAN+rVV10 is usually too narrow, so it needn't be nearer the real one than the gap without."], "structure": {"cell": {"a": 7.033, "b": 7.358, "c": 7.817, "alpha": 98.87, "beta": 109.88, "gamma": 108.39}, "sites": [["Bi", "1a", 0, 0, 0], ["Bi", "1a", 0.2053, 0.4585, 0.7309], ["As", "1a", 0.1472, 0.7736, 0.4078], ["As", "1a", 0.626, 0.3143, 0.3332], ["As", "1a", 0.6443, 0.2437, 0.8476], ["As", "1a", 0.6498, 0.6596, 0.4596], ["S", "1a", 0.2532, 0.7986, 0.1764], ["S", "1a", 0.3595, 0.2219, 0.5792], ["S", "1a", 0.3915, 0.2979, 0.0425], ["S", "1a", 0.5547, 0.9369, 0.8821], ["S", "1a", 0.8205, 0.8031, 0.2839], ["S", "1a", 0.863, 0.1572, 0.693], ["S", "1a", 0.9212, 0.6924, 0.7318], ["S", "1a", 0.9773, 0.4051, 0.3378]], "relaxed_in": "r²SCAN+rVV10", "starting_structure": "a calculated one from the Alexandria database"}, "values": {"mean_charges_e": {"Bi": 1.35, "As": 0.75, "S": -0.71}, "charges_of_unlike_sites_e": {"As1": 0.87, "As2": 0.66, "As3": 0.88, "As4": 0.62, "S1": -0.73, "S2": -0.71, "S3": -0.77, "S4": -0.76, "S5": -0.62, "S6": -0.72, "S7": -0.74, "S8": -0.66}, "mean_basin_volumes_Å3": {"Bi": 24.1, "As": 20.1, "S": 27.1}}, "ground_state": {"method": "r²SCAN+rVV10", "program": "our DFT code", "energy_above_hull_meV_per_atom": 90, "magnetic_order": "none"}, "run_times": {"this_property": ["Our DFT code, r²SCAN+rVV10 single point with Bader charges (14 atoms, 120 k-points): 26 s on 16 vCPUs (AMD EPYC)."]}}